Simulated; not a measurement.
{"formula": "HgCr2Se4", "space_group": "Fd-3m", "property": "sound speeds, the Debye temperature, and rough estimates of the thermal conductivity", "method": {"name": "Christoffel's equation for sound, starting from the crystal as relaxed in PBEsol", "program": "dft", "run_in": "PBEsol", "by_quantity": ["Debye temperature, longitudinal speed of sound, transverse speed of sound: PBEsol, from the elastic constants"], "in_general": "The elastic constants, from strained cells in the ground state's own method, give the speeds and the Debye temperature. Cahill's model gives the conductivity of a glass, and Slack's formula a rough one for the crystal, with no scattering calculated and the anharmonicity guessed from Poisson's ratio. In our test on 51 measured crystals, with r²SCAN's elastic constants, Slack's was typically off by a factor of 2.6, either way. The ground state's own program gives the stresses. Our own scripts fit the elastic constants to them, and apply the published formulas.", "caveats": ["The ground state's runs didn't search the filling of the open d or f shell, so a state of lower energy, perhaps with a gap, may have been missed."]}, "values": {"longitudinal_sound_speed_of_a_polycrystal_in_km/s": 4.0, "shear_sound_speed_of_a_polycrystal_in_km/s": 1.91, "Debye_mean_of_the_sound_speeds_in_km/s": 2.13, "highest_sound_speed_in_any_direction_in_km/s": 4.17, "lowest_sound_speed_in_any_direction_in_km/s": 1.58, "acoustic_impedance_of_a_polycrystal_in_MRayl": 26.9, "Debye_temperature_from_the_elastic_constants_in_K": 227, "least_lattice_thermal_conductivity_at_300_K_by_Cahill's_model_in_W/(m_K)": 0.53, "lattice_thermal_conductivity_at_300_K_by_Slack's_formula_in_W/(m_K)": null}, "structure": {"origin_choice": 2, "cell": {"a": 10.694}, "sites": [["Hg", "8a", 0.125, 0.125, 0.125], ["Cr", "16d", 0.5, 0.5, 0.5], ["Se", "32e", 0.2662, 0.2662, 0.2662]], "relaxed_in": "PBEsol", "starting_structure": "a calculated one from the Materials Project"}, "notes_on_the_results": {"notes": ["Sound, from the elastic constants by the DFT code's PBEsol: in a polycrystal 4.00 km/s lengthwise and 1.91 in shear, from a bulk modulus of 75.0 GPa, a shear modulus of 24.5 GPa and a density of 6.74 g/cm³. Its acoustic impedance is 26.9 MRayl.", "The three waves' speeds in km/s are 3.80, 2.17 and 2.17 along a. Over all directions they range from 1.58 to 4.17.", "Debye temperature: 227 K, from a mean speed of 2.13 km/s, which is over the single crystal's directions and weights the slowest waves most.", "Cahill's model gives 0.53 W/(m K) at 300 K for the conductivity that its lattice would have as a glass, which is roughly the least that it could have.", "In PBEsol it is a metal, whose electrons carry and scatter heat, so Slack's estimate is left out."]}, "run_times": {"this_calculation": ["PBEsol relaxation in a fixed cell for the elastic constants, 3 runs (14 atoms, 9×9×9 k-mesh, spin-polarised): from 21 s (3 steps) to 2.4 min (5 steps) on 16 vCPUs (AMD EPYC), summing to 4.6 min."]}}